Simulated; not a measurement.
{"formula": "Ba3SbN", "space_group": "P6_3/mmc", "property": "refractive index and optical absorption", "method": {"name": "r²SCAN+rVV10 by independent particles, moved to HSE06's gap, without excitons, local fields, phonons or spin–orbit coupling", "program": "dft", "known_error": "In our tests on 54 crystals with direct gaps over 1.2 eV, it missed the refractive index measured below the gap by 3% on average, while Abbe numbers were about a quarter too high, and absorption near the edge was often only half the measured."}, "notes": ["If p, d or f levels of Sb form a band edge, spin–orbit coupling mixes them, which can brighten a weak or forbidden transition, though not one that parity forbids, and can shrink the spread between polarisations.", "The onsets share the error of HSE06's gap. In our tests on 150 semiconductors to which it gave 1 to 4 eV, HSE06 missed the measured gap by 0.3 eV on average, and was up to about 1 eV too narrow in ionic ones.", "The remaining notes are on the crystal's structure and ground state.", "Without spin–orbit coupling, a narrow gap in r²SCAN+rVV10 of a compound of Sb, Te, Hg or Tl can be too wide as well as too narrow."], "caution": "Some of these results are doubtful; see the notes after them.", "structure": {"cell": {"a": 7.529, "c": 6.626}, "sites": [["Ba", "6h", 0.8396, 0.6792, 0.25], ["Sb", "2c", "1/3", "2/3", 0.25], ["N", "2a", 0, 0, 0]], "relaxed_in": "r²SCAN+rVV10", "starting_structure": "a calculated one from the Materials Project"}, "values": {"refractive_index_at_long_wavelengths": 2.93, "electronic_permittivity": 8.56, "refractive_index_at_589_nm": 3.63, "refractive_index_at_589_nm_by_polarisation": {"across c": 3.62, "along c": 3.66}, "birefringence_at_long_wavelengths": 0.077, "birefringence_at_589_nm": 0.038, "abbe_number": null, "onset_of_direct_absorption_at_1_per_μm_eV": 1.67, "onset_above_band_gap_eV": 0.24, "onset_of_direct_absorption_at_10_per_μm_eV": 2.02, "direct_absorption_at_589_nm_per_μm": 12, "efficiency_of_an_ideal_solar_cell_0.5_μm_thick_by_direct_absorption_percent": 24.5}, "ground_state": {"method": "r²SCAN+rVV10", "program": "dft", "energy_above_hull_meV_per_atom": 0, "magnetic_order": "none"}, "notes_on_the_results": {"notes": ["Every transition is moved up by 0.38 eV, which makes the least direct gap 1.43 eV, as in HSE06. That is also its band gap.", "The transition across r²SCAN+rVV10's least direct gap, at Γ, is forbidden or nearly so: its Kane energy 2|p|²/m is under 0.01 eV. The first transition at that point whose mean Kane energy is 1 eV or more lies 0.23 eV higher.", "Some polarisation reaches 1 per μm at 1.66 eV, and at 1.77 eV all of them do, a spread of 0.11 eV. By axis, it is first reached at 1.66 eV across c and 1.77 eV along c.", "Up to 8 eV, the mean ε₂, smoothed, has peaks of 10 at 2.8 eV and 11 at 4.6 eV.", "Light of 589 nm lies above the direct gap, so the index there is the real part of a complex one, which we haven't tested and which can change fast with the wavelength. The mean index rises by 0.1489 from 656 to 486 nm, for an Abbe number of 17.7, which doesn't count, since the crystal absorbs at or near those wavelengths.", "Sunlight (AM1.5G) offers 31.6 mA/cm² above the band gap of 1.43 eV, of which a film 500 nm thick on a mirror, with no reflection at its front, absorbs 23.6. With only the radiative loss of a perfect absorber with that gap, a film's efficiency would be 24.5%.", "Spin–orbit coupling, which is left out, narrows the least direct gap by 0.13 eV, and may move the onsets by as much.", "The remaining notes are on the crystal's structure and ground state.", "Learned potentials relaxed some other structures of this formula and put them higher, and DFT didn't calculate them, so one may still be lower."]}, "run_times": {"this_property": ["HSE06 single point with band energies (10 atoms, 4×4×4 k-mesh, bands at 2 k-points): 1.7 min on 16 vCPUs (AMD EPYC).", "r²SCAN+rVV10 single point with independent-particle optics, 2 runs (10 atoms, 80 k-points): 12 s (1 k-point for the optics, 47 empty bands) and 4.0 min (87 empty bands) on 4 vCPUs (AMD EPYC).", "Together these used 44 vCPU-minutes."]}}